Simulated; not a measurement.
{"formula": "CsNpSnSe3", "space_group": "P2_1/m", "property": "Bader charges", "method": {"name": "r²SCAN+rVV10, with Bader's analysis of the density", "program": "our DFT code", "known_error": "In our tests on over 100 crystals, our DFT code's and VASP's mean charges of an element differed by 0.01 e in the median, and by about 0.3 e at most, in perchlorates, where our DFT code's match a calculation with all the electrons."}, "notes": ["Sites are numbered by element in the order of the structure's list, and are given only where an element's atoms differ by 0.05 e or more.", "A Bader charge is not an oxidation state: in a salt it's usually smaller, and in an alloy it also counts how the atoms share the space.", "Our own script averages the atoms' charges, and gives any maximum of the density on a bond between two like atoms of a non-metal or metalloid to those atoms.", "The values leave out spin–orbit coupling.", "The remaining notes are on the crystal's structure and ground state.", "A partly filled 5f shell has several states in r²SCAN, and a calculation can end in one that is up to 0.1 eV per atom above the lowest, with another gap and another ranking of the magnetic orders.", "The ground state's moments on neptunium are the spins alone, without the orbital moments that spin–orbit coupling brings. The real moments on neptunium, and their order, may be quite different, or they may vanish.", "r²SCAN puts the filled 5f levels of neptunium too high and the empty ones too low, so the real gap may be much wider than r²SCAN's.", "The ground state's two gaps alone don't show whether spin–orbit coupling has inverted the bands.", "With spin–orbit coupling a gap in r²SCAN+rVV10 is usually too narrow, unless the bands are inverted, so it needn't be nearer the real one than the gap without.", "r²SCAN+rVV10 can choose the wrong magnetic order, or give one to a crystal that really has none."], "caution": "The crystal's structure or ground state is in some doubt; see the notes after the results.", "values": {"mean_charges_e": {"Cs": 0.8, "Np": 1.78, "Sn": 0.72, "Se": -1.1}, "charges_of_unlike_sites_e": {"Se1": -1.08, "Se2": -1.24, "Se3": -0.97}, "mean_basin_volumes_Å3": {"Cs": 39.0, "Np": 22.2, "Sn": 25.6, "Se": 39.1}}, "structure": {"cell": {"a": 9.194, "b": 4.243, "c": 11.608, "beta": 109.53}, "sites": [["Cs", "2e", 0.231, 0.25, 0.2704], ["Np", "2e", 0.6397, 0.25, 0.1534], ["Sn", "2e", 0.1367, 0.25, 0.5605], ["Se", "2e", 0.1194, 0.25, 0.7825], ["Se", "2e", 0.5921, 0.25, 0.8939], ["Se", "2e", 0.66, 0.25, 0.4165]], "relaxed_in": "r²SCAN+rVV10", "starting_structure": "a calculated one from the Alexandria database"}, "ground_state": {"method": "r²SCAN+rVV10", "program": "our DFT code", "energy_above_hull_meV_per_atom": 20, "magnetic_order": "ferromagnetic", "kind_of_order_is_decided_in_this_method": false}, "notes_on_the_results": {"notes": ["The basins leave out 4% of the cell, where the density is under 0.001 electrons per bohr³.", "The remaining notes are on the crystal's structure and ground state.", "The magnetic order is undecided, since an order that lay near or below parallel spins in rougher runs has no final run on this structure."]}, "run_times": {"this_property": ["Our DFT code, r²SCAN+rVV10 single point with Bader charges (24 atoms, 48 k-points, spin-polarised): 9.3 min on 16 vCPUs (Intel Xeon)."]}}